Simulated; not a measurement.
{"series": "Permittivity and gap: rutile TiO₂ with 1 N for O in 16 formula units, made neutral, in the lowest arrangement found, stress-free", "what_changes": "what makes it neutral", "about": "These values are gathered from the members' own records, and the series may have further members that aren't given here. A pair of members is compared in the methods that have both. The methods disagree on it if two put it in opposite orders, each by more than any stated margin, and it's otherwise too close to tell if one is within that margin. Signs are counted likewise. A percentage is null where the mean size is within the margin. Agreement between methods doesn't show that they're right.", "quantities": [{"quantity": "1000 over the mean static permittivity", "methods_and_checks": ["DFT in VASP at 0 K, in small ordered cells, from structures that the learned potential PET-MAD proposed. Each functional has its own relaxations. A ferroelectric cell's permittivity is that of one frozen domain. So a dopant or strain that makes it more polar can lower it here, and yet raise it at room temperature, by bringing the Curie point nearer. No such permittivity has a check against measurements. Of the checks against measurements that bear on such cells, r²SCAN+rVV10 passed 1 and missed 3, as the members' records say. It missed the check of changes with doping and alloying. A doped cell is one arrangement in one shape of cell, either of which can decide the sign of a change. Undoped rutile TiO₂ is much too soft here. Its permittivity in r²SCAN+rVV10 is about 270 along a and 440 along c, against a measured 90 and 167 at room temperature, and 115 and 251 at 4 K (Samara and Peercy). So it probably turns polar too readily with strain or dopants. In PBEsol even the stress-free crystal distorts, by its vibration at (½, ½, ¼), which the real one doesn't."], "agreement": {"margin": 0.3, "all methods": {"on_each_pair's_order": {"agree": 1, "disagree": 0}}}}, {"quantity": "the permittivity between fields of ±1 MV/cm along the most polarisable axis", "methods_and_checks": ["DFT in VASP at 0 K, in small ordered cells, from structures that the learned potential PET-MAD proposed. Each functional has its own relaxations. Of the checks against measurements that bear on such cells, r²SCAN+rVV10 passed none and missed 1, as the members' records say. A doped cell is one arrangement in one shape of cell, either of which can decide the sign of a change."], "agreement": {"margin": 7.0, "all methods": {"on_each_pair's_order": {"agree": 1, "disagree": 0}}}}, {"quantity": "the gap, in eV", "methods_and_checks": ["DFT in VASP at 0 K, in small ordered cells, from structures that the learned potential PET-MAD proposed. Each functional has its own relaxations, but for the hybrids and any G₀W₀, which are on the r²SCAN+rVV10 structures. Of the checks against measurements that bear on such cells, HSE06 passed 1 and missed none, as the members' records say. A doped cell is one arrangement in one shape of cell, either of which can decide the sign of a change."], "agreement": {"margin": 0.02, "all methods": {"on_each_pair's_order": {"agree": 1, "disagree": 0}}}}]}